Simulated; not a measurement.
{"formula": "Mo3Co2N", "space_group": "P4_132", "property": "surface energy and work function", "of": {"face": "(1 1 0)", "terminations": ["Mo, with Mo2N2 at 0.44 Å beneath it as cut", "2 Mo, with Co2N at 0.37 Å beneath it as cut"]}, "method": {"name": "r²SCAN on a slab", "program": "dft", "known_error": "In our r²SCAN tests on four faces of Fe and Ni, work functions were 0.25 to 1.0 eV too low, and Fe's mean surface energy matched measurement; other magnets' are untested."}, "notes": ["The slab was started in the crystal's magnetic order, and no other was tried at the face.", "The surface stress is rough: in our test on one face of a metal, it went from 0.8 to 1.9 N/m with the mesh and the thickness.", "The moments are sizes, for each element's outermost atoms, however deep those lie. Each is within a sphere whose radius is about 0.4 of its atom's shortest bond, so a change in that bond at the face changes the value by that alone.", "The cut breaks 32.1 Mo–Co (2.70 to 2.83 Å), 22.5 Mo–Mo (2.78 to 2.80 Å), 9.6 Mo–N (2.08 Å) and 3.2 Co–Co (2.45 Å) bonds per nm², for the two new faces together.", "The slab's two sides differ, so its energy and stress are their means, and any pair of numbers is in the order of the terminations.", "The slab is bare and stoichiometric. A learned potential (PET-OMat) chose its cut and starting positions, from which r²SCAN relaxed it, with its middle held. A reconstruction may have been missed, and no other thickness was tried.", "The remaining notes are on the crystal's structure and ground state.", "r²SCAN can give a metal moments that are too large, or that the real one lacks, and can choose the wrong order.", "r²SCAN puts the magnetic metals Cr, Fe and Co too low in energy beside many of their compounds, so this crystal's energy above the hull may be too high."], "structure": {"cell": {"a": 6.636}, "sites": [["Mo", "12d", 0.125, 0.2028, 0.4528], ["Co", "8c", 0.071, 0.071, 0.071], ["N", "4a", 0.375, 0.375, 0.375]], "relaxed_in": "r²SCAN", "starting_structure": "a measured one from the Crystallography Open Database", "slab": {"atoms": 72, "thickness_A": 14.1, "surface_cell": {"a": 6.64, "b": 9.39, "gamma": 90.0}}}, "values": {"mean_surface_energy_J_per_m2": 2.9, "work_function_eV": [3.71, 4.15], "mean_tensile_surface_stress_averaged_over_directions_N_per_m": 1.8, "outer_atoms_move_out_from_slab_middle_A": [{"Mo": -0.34}, {"Mo": -0.37}], "moment_within_spheres_of_topmost_atoms_μB": [{"Co": 1.63}, {"Co": 1.94}], "their_moment_within_spheres_in_the_crystal_μB": [{"Co": 1.65}, {"Co": 1.65}]}, "ground_state": {"method": "r²SCAN", "program": "dft", "energy_above_hull_meV_per_atom": 35, "magnetic_order": "ferromagnetic"}, "notes_on_the_results": {"notes": ["Another cut of this face gives 2.7 J/m², as the mean of its two sides.", "Another cut of this face gives 2.88 J/m²."]}, "run_times": {"this_property": ["The learned potential PET-OMat, first guess at the structure, which DFT may not use (24 atoms): 14 s on 4 vCPUs (AMD EPYC).", "The learned potential PET-OMat, screening and relaxations of candidate slabs, 3 runs (at most 96 atoms): from 89 s (1 face) to 2.1 min (5 faces) on 16 vCPUs (AMD EPYC), summing to 5.3 min.", "r²SCAN relaxation in a fixed cell, 5 runs (spin-polarised, cell with vacuum): from 5.5 min (48 atoms, 36 k-points, 6 steps) to 15 min (96 atoms, 16 k-points, 8 steps) on 16 vCPUs (AMD EPYC), summing to 47 min.", "r²SCAN single point, 8 runs (spin-polarised): from 77 s (24 atoms, 810 k-points) to 14 min (96 atoms, 30 k-points, cell with vacuum) on 16 vCPUs (AMD EPYC), summing to 55 min.", "Together these used 29 vCPU-hours.", "These runs were for 5 cuts of its faces together."]}}